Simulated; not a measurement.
{"conductor": "Mo (bcc)", "grain_boundary": "asymmetric 61.9° boundary (1 -5 5)/(-7 -1 1) (Σ17)", "guest": "C", "series": ["One C atom in each repeat of the asymmetric 61.9° boundary (1 -5 5)/(-7 -1 1) (Σ17) of Mo (bcc)"], "method_of_the_energies": "Plane-wave PAW DFT in our DFT code, at 0 K, without vibrations or spin–orbit coupling. The periodic cell has 276 atoms, and two boundaries about 15 Å apart, which an inversion makes alike. r²SCAN relaxed its atoms (to 0.015 eV/Å, on a coarser mesh, and without the program's test for saddles) and its third vector. The energies are single points on a mesh of 14 k-points in the whole zone, in a single layer along the normal, with a Gaussian smearing of 0.15 eV extrapolated to none, and with the search for lower electronic states on. Those in PBEsol and RPBE are on r²SCAN's structures, scaled evenly to each method's own bulk volume. The plane waves fade out smoothly around 540 eV in r²SCAN, 510 eV in PBEsol and 510 eV in RPBE. The segregation energy is the cost of moving the guest to the boundary from the perfect crystal, so a negative one favours the boundary. In the perfect crystal the guest has the lowest of 2 forms that r²SCAN relaxed, in holes that a learned potential proposed or in an atom's place. That cell is fixed, and has 144 sites and 64 k-points. Any of the host's atoms that are gained or lost count at the bulk's energy. The clean boundary has the same cutoffs and k-points.", "method_of_the_resistance": "Landauer transmission at zero bias between two semi-infinite perfect crystals, from plane-wave PAW DFT in our DFT code, in r²SCAN, PBEsol and LAK (the meta-GGA of Lebeda, Aschebrock and Kümmel), all on one structure. The junction's potential comes from a slab of 411 atoms, with about 15 Å or more of each crystal, k-points that span 38 Å or more, a Gaussian smearing of 0.1 eV and no search for lower electronic states. Each crystal's potential comes from a bulk run of its own. The plane waves fade out smoothly around 540 eV in r²SCAN, 510 eV in PBEsol and 570 eV in LAK. The conductance per area, G, is averaged over the electrons' energies at 300 K, with the atoms at rest, and is summed over 38 inequivalent k-points in r²SCAN, on a fixed mesh of 12×6. With G₁ and G₂ the perfect crystals' ballistic conductances, the specific resistance is 1/G − (1/G₁ + 1/G₂)/2, a formula that takes the arriving electrons' directions to be randomised. 1 fΩ m² is 10⁻¹⁵ Ω m². The junction is one boundary of the periodic cell, cut midway to the next on each side, and not relaxed again. The program's second, refined self-consistent run was left out.", "structure_found_by": "The clean boundary is the lowest that r²SCAN relaxed after a search on learned potentials. The learned potential PET-MAD relaxed one C atom in each of 236 of the boundary's holes, which gave 64 unlike sites that lie within 4 Å of its plane and beside a disturbed atom. This series takes that potential's three lowest, and others spread evenly over its ranks. This one was number 34 from the lowest, and r²SCAN relaxed it, with no annealing. The guests repeat with the cell.", "tests": "For three lone O and C atoms at such boundaries in Ru and Cu, finer meshes at the boundary changed the segregation energy by at most 0.025 eV (2.5%). A finer sum over k-points, with 15 Å of each crystal in place of 11, changed the added resistance by at most 3% of itself. Thicker grains weren't tested with a guest. Without one, grains about 1.7 times as thick changed the resistance by 7% in MoSi2, by 4% in Cu and by under 2% in seven other conductors. On 15 ordered grain boundaries in 11 conductors, 25 Å of each crystal in the slab changed the resistance by at most 0.5%. As a second code, SIESTA with TBtrans repeated 21 of our smaller general boundaries and faults in PBEsol, on the same structures and by the same formula. Of those, 9 had guests, and all were drawn at random. Our DFT code's whole resistance differed from SIESTA's by a median 0.9%, and by at most 19%.", "lab_check": "We found no usable measurement of what a known amount of an impurity adds to a boundary's resistance. On elemental metals' clean boundaries this method missed its lab check, as in earlier studies, since real polycrystals resisted up to several times as much. These energies haven't been compared with measurements.", "geometry": {"chosen": "At random, from the boundaries with unlike planes on the two sides that fit a small periodic cell, are turned by over 15° and lie over 10° from a symmetric one, leaving out those near Σ3 to Σ11. It stands for a general boundary, but isn't a draw from a real film's.", "lower grain": {"plane": "(1 -5 5)", "along_x": "[0 -1 -1]"}, "upper grain": {"plane": "(-7 -1 1)", "along_x": "[0 -1 -1]"}, "disorientation_deg": 61.9, "that_smallest_equivalent_rotation's_axis_from_the_boundary's_normal_deg": 37, "sigma": 17, "largest_strain_of_either_grain_in_the_plane_percent": 0.0, "r²SCAN_lattice_constants_A": [3.151, 3.151, 3.151]}, "doubts": ["Some of these results are doubtful; see the notes after them."], "guests_per_nm2": 0.71, "segregation_energy_eV": {"r²SCAN": -0.71, "PBEsol": -0.65, "RPBE": -0.65}, "resistance": {"r²SCAN": {"specific_resistance_fOhm_m2": 0.925, "conductance_per_fOhm_m2": 0.5692, "perfect_crystal's_ballistic_conductance_per_fOhm_m2": {"lower grain": 1.17, "upper grain": 1.24}, "percent_of_channels_reflected": {"lower grain": 51.3, "upper grain": 54.0}, "percent_that_must_reflect_for_want_of_a_channel_at_the_same_wavevector_of_this_cell": {"lower grain": 4.0, "upper grain": 9.0}, "change_in_the_resistance_on_every_other_k_point_percent": -0.3}, "PBEsol": {"specific_resistance_fOhm_m2": 0.881, "conductance_per_fOhm_m2": 0.5936, "perfect_crystal's_ballistic_conductance_per_fOhm_m2": {"lower grain": 1.21, "upper grain": 1.28}, "percent_of_channels_reflected": {"lower grain": 51.1, "upper grain": 53.5}, "percent_that_must_reflect_for_want_of_a_channel_at_the_same_wavevector_of_this_cell": {"lower grain": 4.0, "upper grain": 9.0}, "change_in_the_resistance_on_every_other_k_point_percent": -0.2}, "LAK": {"specific_resistance_fOhm_m2": 0.99, "conductance_per_fOhm_m2": 0.5407, "perfect_crystal's_ballistic_conductance_per_fOhm_m2": {"lower grain": 1.13, "upper grain": 1.2}, "percent_of_channels_reflected": {"lower grain": 52.2, "upper grain": 54.9}, "percent_that_must_reflect_for_want_of_a_channel_at_the_same_wavevector_of_this_cell": {"lower grain": 4.0, "upper grain": 10.0}, "change_in_the_resistance_on_every_other_k_point_percent": 0.4}}, "its_range_across_methods_as_percent_of_their_mean": 11.8, "resistivity_that_one_such_boundary_across_a_line_every_10_nm_would_add_uOhm_cm": {"r²SCAN": 9.25, "PBEsol": 8.81, "LAK": 9.9}, "the_clean_boundary": {"r²SCAN_energy_J_m2": 1.98, "specific_resistance_fOhm_m2": {"r²SCAN": 0.952, "PBEsol": 0.899, "LAK": 1.02}}, "added_resistance": {"fOhm_m2": {"r²SCAN": -0.027, "PBEsol": -0.018, "LAK": -0.034}, "as_percent_of_the_clean": {"r²SCAN": -2.8, "PBEsol": -2.0, "LAK": -3.4}, "agreement": "Every method has the resistance fall.", "fOhm_m2_on_every_other_k_point": {"r²SCAN": -0.03, "PBEsol": -0.017, "LAK": -0.044}}, "the_boundary": {"about": "In r²SCAN, against the perfect crystal with as many atoms. An atom is disturbed if its dozen or so nearest neighbours lie, as a root mean square, over 0.27 Å from their places on either side. Those counts, the distances and the holes are of the host's atoms alone. A guest's neighbours reach to 1.25 times its shortest bond to another element, allowing for the atoms' sizes.", "guests": [{"height_over_the_boundary's_plane_A": 2.9, "neighbours_A": [["Mo", 1.96], ["Mo", 1.96], ["Mo", 2.16], ["Mo", 2.16], ["Mo", 2.26], ["Mo", 2.27]], "Voronoi_volume_A3": 9.6, "Bader_charge_e": -1.58}], "the_guest_in_the_bulk": {"sort": "an added atom", "neighbours_A": [["Mo", 1.95], ["Mo", 1.95], ["Mo", 2.18], ["Mo", 2.18], ["Mo", 2.18], ["Mo", 2.18]], "Voronoi_volume_A3": 9.2, "Bader_charge_e": -1.56}, "farthest_that_a_host_atom_moved_A": 0.45, "with_the_guests": {"repeat's_area_A2": 141.8, "excess_volume_A3_per_A2": 0.25, "disturbed_atoms_per_nm2": 29.6, "thickness_of_their_layer_A": 5.7, "change_in_pairs_within_3.8_A_per_nm2": {"Mo–Mo": -4.9}, "shortest_distances_A": {"Mo–Mo": {"here": 2.39, "in_the_bulk": 2.73}}, "roomiest_hole's_distance_to_its_atoms_A": {"here": 2.2, "in_the_bulk": 1.76}}, "clean": {"repeat's_area_A2": 141.8, "excess_volume_A3_per_A2": 0.24, "disturbed_atoms_per_nm2": 29.6, "thickness_of_their_layer_A": 5.2, "change_in_pairs_within_3.8_A_per_nm2": {"Mo–Mo": -5.6}, "shortest_distances_A": {"Mo–Mo": {"here": 2.39, "in_the_bulk": 2.73}}, "roomiest_hole's_distance_to_its_atoms_A": {"here": 2.19, "in_the_bulk": 1.76}}}, "structure": {"repeat_in_the_plane_A": [[8.9117, 0.0, 0.0], [2.2279, 15.9106, 0.0]], "lower_crystal": {"fills_the_heights_below_A": -0.11, "vectors_A": [[-4.4558, 0.0, 0.0], [-2.2279, -15.9106, 0.0], [2.2279, 1.5599, 0.2206]], "atoms_A": [["Mo", 7.798, 7.955, 0.0]]}, "atoms_between_A": [["Mo", 7.798, 7.955, 0.0], ["Mo", 3.342, 7.955, 0.0], ["Mo", 5.569, 9.519, 0.232], ["Mo", 10.025, 9.519, 0.234], ["Mo", 3.341, 11.08, 0.464], ["Mo", 7.796, 11.079, 0.464], ["Mo", 10.024, 12.638, 0.701], ["Mo", 5.569, 12.639, 0.703], ["Mo", 7.796, 14.196, 0.912], ["Mo", 3.34, 14.195, 0.912], ["Mo", 10.024, 15.751, 1.107], ["Mo", 5.569, 15.752, 1.107], ["Mo", 1.115, 1.405, 1.298], ["Mo", 5.57, 1.406, 1.298], ["Mo", 7.798, 2.969, 1.51], ["Mo", 3.343, 2.969, 1.511], ["Mo", 1.115, 4.532, 1.742], ["Mo", 5.57, 4.532, 1.742], ["Mo", 3.342, 6.086, 1.971], ["Mo", 7.799, 6.086, 1.971], ["Mo", 5.571, 7.644, 2.203], ["Mo", 1.114, 7.645, 2.204], ["Mo", 7.797, 9.21, 2.421], ["Mo", 3.342, 9.211, 2.421], ["Mo", 5.569, 10.771, 2.672], ["Mo", 10.024, 10.772, 2.672], ["Mo", 3.339, 12.328, 2.921], ["Mo", 7.796, 12.328, 2.921], ["Mo", 5.567, 13.878, 3.134], ["Mo", 10.022, 13.877, 3.136], ["Mo", 7.797, 15.434, 3.324], ["Mo", 3.34, 15.435, 3.325], ["Mo", 7.798, 1.096, 3.494], ["Mo", 3.341, 1.096, 3.496], ["Mo", 1.115, 2.669, 3.695], ["Mo", 5.571, 2.669, 3.696], ["Mo", 7.8, 4.236, 3.942], ["Mo", 3.343, 4.232, 3.944], ["Mo", 5.572, 5.78, 4.21], ["Mo", 1.116, 5.779, 4.212], ["Mo", 3.343, 7.306, 4.385], ["Mo", 7.799, 7.307, 4.385], ["Mo", 10.024, 8.884, 4.596], ["Mo", 5.568, 8.885, 4.596], ["Mo", 3.339, 10.479, 4.845], ["Mo", 7.796, 10.48, 4.846], ["Mo", 5.566, 12.022, 5.156], ["Mo", 10.024, 12.022, 5.158], ["Mo", 3.34, 13.577, 5.397], ["Mo", 7.791, 13.576, 5.4], ["Mo", 5.566, 15.137, 5.561], ["Mo", 10.025, 15.138, 5.563], ["Mo", 5.57, 0.786, 5.652], ["Mo", 1.111, 0.792, 5.659], ["Mo", 7.806, 2.389, 5.841], ["Mo", 3.34, 2.386, 5.844], ["Mo", 5.571, 3.973, 6.127], ["Mo", 1.112, 3.971, 6.129], ["Mo", 3.347, 5.487, 6.494], ["Mo", 7.799, 5.489, 6.499], ["Mo", 3.341, 8.464, 6.583], ["Mo", 7.795, 8.466, 6.584], ["Mo", 1.117, 6.976, 6.875], ["Mo", 5.571, 6.976, 6.877], ["Mo", 10.022, 10.034, 7.018], ["Mo", 5.567, 10.04, 7.018], ["Mo", 7.791, 11.65, 7.377], ["Mo", 3.337, 11.652, 7.378], ["Mo", 10.014, 13.309, 7.652], ["Mo", 5.558, 13.314, 7.666], ["Mo", 7.792, 14.961, 7.825], ["Mo", 3.334, 14.969, 7.826], ["Mo", 7.804, 0.638, 7.842], ["Mo", 3.336, 0.628, 7.846], ["Mo", 5.579, 2.106, 7.876], ["Mo", 1.111, 2.131, 7.915], ["Mo", 3.344, 3.54, 8.311], ["Mo", 7.8, 3.566, 8.321], ["Mo", 5.579, 5.005, 8.782], ["Mo", 1.14, 5.035, 8.784], ["Mo", 3.349, 9.14, 8.875], ["Mo", 7.799, 9.13, 8.88], ["Mo", 10.018, 11.142, 9.315], ["Mo", 5.567, 11.133, 9.322], ["Mo", 3.362, 6.506, 9.449], ["Mo", 7.809, 6.503, 9.461], ["Mo", 7.764, 13.134, 9.666], ["Mo", 3.334, 13.138, 9.668], ["Mo", 9.992, 15.151, 9.931], ["Mo", 5.525, 15.224, 9.984], ["Mo", 10.035, 8.589, 10.183], ["Mo", 5.577, 8.569, 10.19], ["Mo", 5.383, 1.664, 10.298], ["Mo", 1.132, 1.61, 10.349], ["Mo", 3.417, 4.089, 10.781], ["Mo", 3.334, 10.778, 10.787], ["Mo", 7.791, 10.772, 10.799], ["Mo", 7.841, 4.051, 10.804], ["Mo", 10.004, 12.907, 11.181], ["Mo", 5.536, 12.908, 11.184], ["Mo", 1.142, 6.21, 11.225], ["Mo", 5.622, 6.158, 11.243], ["Mo", 3.31, 15.084, 11.468], ["Mo", 7.706, 15.038, 11.471], ["Mo", 7.512, 1.154, 11.72], ["Mo", 3.368, 8.281, 11.777], ["Mo", 7.809, 8.277, 11.785], ["Mo", 3.329, 1.423, 11.821], ["C", 8.889, 2.532, 11.923], ["Mo", 5.585, 3.637, 12.245], ["Mo", 10.023, 10.43, 12.303], ["Mo", 5.574, 10.43, 12.307], ["Mo", 1.365, 3.856, 12.322], ["Mo", 3.339, 12.618, 12.74], ["Mo", 7.835, 5.834, 12.746], ["Mo", 7.78, 12.614, 12.746], ["Mo", 3.422, 5.875, 12.754], ["Mo", 5.533, 14.837, 13.067], ["Mo", 10.005, 14.788, 13.069], ["Mo", 5.6, 7.979, 13.29], ["Mo", 1.13, 7.984, 13.292], ["Mo", 1.078, 1.156, 13.353], ["Mo", 5.52, 1.099, 13.416], ["Mo", 7.828, 3.277, 13.773], ["Mo", 3.349, 10.139, 13.807], ["Mo", 7.801, 10.136, 13.84], ["Mo", 3.397, 3.318, 13.873], ["Mo", 10.027, 12.324, 14.239], ["Mo", 5.57, 12.321, 14.263], ["Mo", 5.608, 5.479, 14.326], ["Mo", 1.131, 5.525, 14.366], ["Mo", 3.34, 14.537, 14.574], ["Mo", 7.786, 14.529, 14.582], ["Mo", 3.348, 7.658, 14.864], ["Mo", 7.802, 7.667, 14.878], ["Mo", 7.789, 0.817, 14.903], ["Mo", 3.332, 0.826, 14.928], ["Mo", 10.02, 9.841, 15.374], ["Mo", 5.569, 9.826, 15.374]], "upper_crystal": {"fills_the_heights_above_A": 15.366, "vectors_A": [[-4.4558, 0.0, 0.0], [2.228, -15.9106, 0.0], [0.0, -6.8634, 0.2206]], "atoms_A": [["Mo", 10.033, 2.991, 15.476]]}}, "notes_on_the_results": {"doubts": ["Atoms in the middle between the two boundaries lie up to 0.2 Å from the crystal's sites, so the junction is strained where it meets the perfect crystals, and a longer cell may give other values."]}, "run_times": ["relaxations of the guest in the boundary's holes, on the learned potential PET-MAD (276 atoms): 511 s on 32 vCPUs (Intel Xeon).", "r²SCAN relaxation of the boundary with its guest, in our DFT code (276 atoms): 22 s on one H200.", "r²SCAN single points of the grains' perfect crystals, in our DFT code (1 atoms): 9 s on one H200.", "r²SCAN relaxation of the clean boundary, in our DFT code (274 atoms): 12 s on one H200.", "relaxations of the guest in the perfect crystal's holes, on the learned potential PET-MAD (145 atoms): 44 s on 32 vCPUs (AMD EPYC).", "r²SCAN relaxation of the guest in the perfect crystal, in our DFT code, 2 runs (144 to 145 atoms): 14 to 24 s each on one H200.", "r²SCAN single point of the perfect supercell, in our DFT code, 2 runs (144 atoms): 8 to 79 s each on one H200.", "r²SCAN single point of the guest in the perfect crystal, in our DFT code (145 atoms): 89 s on one H200.", "PBEsol relaxation of the bulk, in our DFT code (1 atoms): 7 s on 16 vCPUs (AMD EPYC).", "PBEsol single point of the guest in the perfect crystal, in our DFT code (145 atoms): 55 s on one H200.", "PBEsol single point of the perfect supercell, in our DFT code (144 atoms): 38 s on one H200.", "RPBE relaxation of the bulk, in our DFT code (1 atoms): 9 s on 16 vCPUs (AMD EPYC).", "RPBE single point of the guest in the perfect crystal, in our DFT code (145 atoms): 60 s on one H100.", "RPBE single point of the perfect supercell, in our DFT code (144 atoms): 38 s on one H200.", "r²SCAN single point of the bicrystal with its guests, in our DFT code (276 atoms): 164 s on one H200.", "r²SCAN single points of the grains' perfect crystals, in our DFT code (1 atoms): 15 s on one H100.", "PBEsol single point of the bicrystal with its guests, in our DFT code (276 atoms): 82 s on one H200.", "PBEsol single points of the grains' perfect crystals, in our DFT code (1 atoms): 26 s on one H200.", "RPBE single point of the bicrystal with its guests, in our DFT code (276 atoms): 80 s on one H200.", "RPBE single points of the grains' perfect crystals, in our DFT code (1 atoms): 10 s on one H200.", "r²SCAN single point of the bicrystal, in our DFT code (274 atoms): 152 s on one H200.", "PBEsol single point of the bicrystal, in our DFT code (274 atoms): 77 s on one H200.", "RPBE single point of the bicrystal, in our DFT code (274 atoms): 82 s on one H200.", "r²SCAN transmission in our DFT code, 2 runs (410 to 411 atoms): 495 to 498 s each on one H200.", "PBEsol transmission in our DFT code, 2 runs (410 to 411 atoms): 430 to 443 s each on one H200.", "LAK transmission in our DFT code, 2 runs (410 to 411 atoms): 513 to 553 s each on one H200.", "r²SCAN relaxation of the boundary with its guests taken out again, in our DFT code (274 atoms): 24 s on one H200."]}